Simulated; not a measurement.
{"formula": "Ni6Cu2Al", "space_group": "P4_2/mnm", "property": "orbital make-up of the electronic states", "method": {"name": "r²SCAN, with Löwdin's projections of the states", "program": "our DFT code", "known_error": "In our tests on 61 crystals, our DFT code and VASP agreed within 0.05 eV on a centre and 1 point on a share nine times in ten, but another choice of orbitals often changes a share by 10 to 60% of itself, and typically moves a centre by 0.1 eV, or by 0.3 for an early metal's d and 0.7 for a metal's p."}, "notes": ["Our DFT code projects the states on free atoms' orbitals, made orthogonal by Löwdin's method, and our own script averages over energy, so counts and shares are approximate.", "A shell's centre is the mean energy of the middle 80% of its filled states, over all its element's atoms, and its marks are the means around their 10% and 90% points. Its count includes its share of the bonds, so a formally empty shell has one too.", "Energies are from the Fermi level, and states are counted down to −12 eV, or −17 for Al 3p. A shell may have gaps between its marks, so its centre is a mean and needn't be a level. Weight in a distant band can pull a mark far out, and the centre too.", "Densities of states are of both spins, and are converged to about 5%, except beside narrow peaks and in dips. Those at the Fermi level are averaged over about 0.1 eV, so beside a steep edge they take in its tail.", "The rest of the states lies in shells that aren't named, such as most elements' outer s, or in no orbital, as between the atoms. Most metals' empty p shells aren't projected on, so their neighbours' counts and shares take in part of that weight."], "caution": "The crystal's structure or ground state is in some doubt; see the notes after the results.", "values": {"filled_shells": {"Ni 3d": {"electrons_per_atom": 8.9, "centre_eV": -1.87, "lower_mark_eV": -3.9, "upper_mark_eV": -0.5}, "Cu 3d": {"electrons_per_atom": 9.7, "centre_eV": -3.23, "lower_mark_eV": -4.5, "upper_mark_eV": -1.4}, "Al 3p": {"electrons_per_atom": 2.6, "centre_eV": -4.33, "lower_mark_eV": -7.2, "upper_mark_eV": -1.5}}, "states_at_the_fermi_level_per_eV_per_atom": 0.84, "mean_states_per_eV_per_atom_in_ranges_from_the_fermi_level": {"−1.5 to 0 eV": 1.92, "−0.3 to 0 eV": 1.1, "0 to 0.3 eV": 0.67, "0 to 1.5 eV": 0.45}, "shares_at_the_fermi_level_percent": {"Ni 3d": 83, "Cu 3d": 6, "Al 3p": 2, "the rest": 10}, "states_at_the_fermi_level_per_eV_per_atom_of_its_element": {"Ni 3d": 1.04, "Cu 3d": 0.21, "Al 3p": 0.17}}, "structure": {"cell": {"a": 7.433, "c": 3.545}, "sites": [["Ni", "4f", 0.3353, 0.3353, 0], ["Ni", "8i", 0.0029, 0.3364, 0], ["Cu", "4g", 0.3285, 0.6715, 0], ["Al", "2a", 0, 0, 0]], "relaxed_in": "r²SCAN", "starting_structure": "a calculated one from the Alexandria database"}, "ground_state": {"method": "r²SCAN", "program": "our DFT code", "energy_above_hull_meV_per_atom": 63, "magnetic_order": "ferromagnetic"}, "notes_on_the_results": {"notes": ["Within 1.5 eV of the Fermi level the density of states, per eV and atom and averaged over about 0.1 eV, is highest (2.63) at −1.00 eV. Within 1.5 eV of the Fermi level it is lowest (0.29) at +1.00 eV.", "The remaining notes are on the crystal's structure and ground state.", "DFT often gives a metal weak moments that the real one lacks, so this one's may not be real."]}, "run_times": {"this_property": ["Our DFT code, r²SCAN single point with density of states, 2 runs (18 atoms, 1,539-point k-mesh for the density of states, spin-polarised): 3.0 min (250 k-points) and 3.9 min (735 k-points) on 16 vCPUs (Intel Xeon)."]}}